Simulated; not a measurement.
{"formula": "La3Y5Se8", "space_group": "R-3m", "property": "relaxed structure and formation energy", "method": {"name": "r²SCAN+rVV10", "program": "dft"}, "notes": ["A learned potential took the relaxation's first steps, and DFT finished it. No distortion of lower symmetry was looked for, except any that an order of spins or orbitals brings, so the crystal may be unstable against one.", "The hull is built from a list of measured and predicted phases of these elements, in the same method. Most of those were relaxed by a learned potential and then loosely by DFT, which in a few left the potential's cell as it was.", "In our tests the cohesive energies of 22 transition metals missed by 0.4 eV per atom on average, and a compound carries its elements' errors in proportion.", "The states at the Fermi level are averaged over about 0.1 eV.", "A label such as Y1 counts that element's sites, in the structure's order.", "The formation energy is relative to double hcp La, hcp Y (ferromagnetic in r²SCAN+rVV10, unlike the real metal; the moments lower that metal by about 40 meV per Y atom) and trigonal Se.", "Our list of phases has no other structure of this formula, so none was compared."], "values": {"formation_energy_eV_per_atom": -2.125, "energy_above_hull_meV_per_atom": 9, "cohesive_energy_eV_per_atom": 5.63, "band_gap_eV": 0.0, "states_at_fermi_level_per_eV_per_atom": 0.5, "unenhanced_sommerfeld_coefficient_mJ_per_K2_per_mol_of_atoms": 1.19, "density_g_per_cm3": 6.14, "volume_Å3_per_atom": 25.26, "magnetic_order": "none", "dimensions_of_bonding": 3, "is_polar": false, "nearest_neighbours_Å": {"Y–Se": 2.86, "La–Se": 3.01}, "neighbours": {"La": "6 Se at 3.01 Å [LaSe₆ octahedron, angles 87 to 93°]", "Y1": "6 Se at 2.93 Å [YSe₆ octahedron]", "Y2": "6 Se at 2.94 Å [YSe₆ octahedron, angles 86 to 94°]", "Y3": "6 Se at 2.86 Å [YSe₆ octahedron]", "Se1": "3 Y at 2.86 Å and 3 La at 3.01 Å", "Se2": "4 Y (2 at 2.86, 1 at 2.93 and 1 at 2.94 Å) and 2 La at 3.01 Å"}, "lowest_mixture_of_other_formulas": [{"formula": "LaY2Se3", "space_group": "P-3m1", "share_of_atoms": 0.75, "formation_energy_eV_per_atom": -2.124, "structure_is_from": "OQMD"}, {"formula": "LaYSe2", "space_group": "R-3m", "share_of_atoms": 0.25, "formation_energy_eV_per_atom": -2.164, "structure_is_by_analogy": true}], "energy_above_that_mixture_meV_per_atom": 9}, "structure": {"cell": {"a": 8.256, "c": 20.535}, "sites": [["La", "9d", 0.5, 0, 0.5], ["Y", "3a", 0, 0, 0], ["Y", "3b", 0, 0, 0.5], ["Y", "9e", 0.5, 0, 0], ["Se", "6c", 0, 0, 0.2565], ["Se", "18h", 0.1625, 0.8375, 0.5876]], "relaxed_in": "r²SCAN+rVV10", "before_relaxation": {"source": "a calculated one from the Alexandria database", "space_group": "R-3m", "cell": {"a": 8.32, "c": 20.588}, "sites": [["La", "9d", 0.5, 0, 0.5], ["Y", "3a", 0, 0, 0], ["Y", "3b", 0, 0, 0.5], ["Y", "9e", 0.5, 0, 0], ["Se", "6c", 0, 0, 0.2561], ["Se", "18h", 0.1628, 0.8372, 0.5873]]}}, "notes_on_the_results": {"notes": ["Through its 6 Se, La shares edges with 4 La and 8 Y, and corners with 6 Y. Through their 6 Se, Y1 and Y2 each share edges with 6 La and 6 Y, and corners with 6 Y (Y–Se–Y 176°). Through its 6 Se, Y3 shares edges with 4 La and 8 Y, and corners with 6 La.", "The relaxed crystal is itself among the listed phases, one from Alexandria.", "No lower state came from starting with parallel or opposed spins."], "on_the_method": {"known_error": "On compounds with a large volume per atom in our tests, it missed measured formation enthalpies by 0.06 eV per atom and volumes by 1.7% on average. Its competing phases and elements may have used any of our builds. Put on one zero, their energies agreed within 0.13 meV per atom in nine of ten, but about one magnetic run in fifty ended in another state."}}, "run_times": {"relaxation_and_ground_state": ["The learned potential PET-MAD, first guess at the structure, which DFT may not use (16 atoms): 14 s on 4 vCPUs (AMD EPYC).", "r²SCAN+rVV10 single point, 3 runs (16 atoms): from 15 s (108 k-points, light settings) to 23 s (3×3×3 k-mesh, spin-polarised) on 4 vCPUs (AMD EPYC), summing to 56 s.", "r²SCAN+rVV10 single point, 8 runs: from 9 s (16 atoms, 108 k-points, spin-polarised, light settings) to 57 s (32 atoms, 54 k-points, spin-polarised, light settings) on 16 vCPUs (AMD EPYC), summing to 2.5 min.", "r²SCAN+rVV10 relaxation, 2 runs (16 atoms): 16 s (98 k-points, 4 steps) and 18 s (6×6×6 k-mesh, 5 steps) on 16 vCPUs (AMD EPYC).", "r²SCAN+rVV10 single point with band energies (16 atoms, 5×5×5 k-mesh, bands at 65 k-points): 20 s on 16 vCPUs (AMD EPYC).", "Together these used 59 vCPU-minutes."]}}